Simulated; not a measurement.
{"formula": "Y3Cu2Al", "space_group": "P4/mmm", "property": "orbital make-up of the electronic states", "method": {"name": "r²SCAN, with Löwdin's projections of the states", "program": "our DFT code", "known_error": "In our tests on 61 crystals, our DFT code and VASP agreed within 0.05 eV on a centre and 1 point on a share nine times in ten, but another choice of orbitals often changes a share by 10 to 60% of itself, and typically moves a centre by 0.1 eV, or by 0.3 for an early metal's d and 0.7 for a metal's p."}, "notes": ["Our DFT code projects the states on free atoms' orbitals, made orthogonal by Löwdin's method, and our own script averages over energy, so counts and shares are approximate.", "A shell's centre is the mean energy of the middle 80% of its filled states, over all its element's atoms, and its marks are the means around their 10% and 90% points. Its count includes its share of the bonds, so a formally empty shell has one too.", "Energies are from the Fermi level, and states are counted down to −12 eV, or −17 for Y 4d and Al 3p. A shell may have gaps between its marks, so its centre is a mean and needn't be a level. Weight in a distant band can pull a mark far out, and the centre too.", "Densities of states are of both spins, and are converged to about 5%, except beside narrow peaks and in dips. Those at the Fermi level are averaged over about 0.1 eV, so beside a steep edge they take in its tail.", "The rest of the states lies in shells that aren't named, such as most elements' outer s, or in no orbital, as between the atoms. Most metals' empty p shells aren't projected on, so their neighbours' counts and shares take in part of that weight.", "The d shell of Y is wide enough to take in part of the neighbours' states, so its weight in the filled states and at the Fermi level can be too high."], "structure": {"cell": {"a": 3.481, "c": 10.741}, "sites": [["Y", "1a", 0, 0, 0], ["Y", "2g", 0, 0, 0.3214], ["Cu", "2h", 0.5, 0.5, 0.1645], ["Al", "1d", 0.5, 0.5, 0.5]], "relaxed_in": "r²SCAN", "starting_structure": "a calculated one from the Alexandria database"}, "values": {"filled_shells": {"Y 4d": {"electrons_per_atom": 2.2, "centre_eV": -1.98, "lower_mark_eV": -4.3, "upper_mark_eV": -0.3}, "Cu 3d": {"electrons_per_atom": 9.7, "centre_eV": -3.16, "lower_mark_eV": -3.5, "upper_mark_eV": -2.7}, "Al 3p": {"electrons_per_atom": 2.3, "centre_eV": -1.99, "lower_mark_eV": -4.7, "upper_mark_eV": -0.6}}, "states_at_the_fermi_level_per_eV_per_atom": 0.61, "mean_states_per_eV_per_atom_in_ranges_from_the_fermi_level": {"−1.5 to 0 eV": 0.62, "−0.3 to 0 eV": 0.57, "0 to 0.3 eV": 0.54, "0 to 1.5 eV": 0.69}, "shares_at_the_fermi_level_percent": {"Y 4d": 68, "Al 3p": 8, "Cu 3d": 5, "the rest": 19}, "states_at_the_fermi_level_per_eV_per_atom_of_its_element": {"Y 4d": 0.83, "Cu 3d": 0.098, "Al 3p": 0.31}}, "ground_state": {"method": "r²SCAN", "program": "our DFT code", "energy_above_hull_meV_per_atom": 31, "magnetic_order": "none"}, "notes_on_the_results": {"notes": ["Within 1.5 eV of the Fermi level the density of states, per eV and atom and averaged over about 0.1 eV, is highest (1.16) at +0.55 eV. It stays above half of that from +0.28 to +0.78 eV. Within 1.5 eV of the Fermi level it is lowest (0.30) at +1.00 eV."]}, "run_times": {"this_property": ["Our DFT code, r²SCAN single point with density of states (6 atoms, 400 k-points, 2,166-point k-mesh for the density of states): 30 s on 4 vCPUs (AMD EPYC)."]}}